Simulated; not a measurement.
{"formula": "Ca2AuGa7", "space_group": "P4mm", "property": "surface energy and work function", "of": {"face": "(0 0 1)", "terminations": ["Ga, with 2 Ga at 1.53 Å, Ga at 3.09 Å, Ca at 4.38 Å and Au at 5.60 Å beneath it as cut", "Ca, with Ga at 1.20 Å beneath it as cut"]}, "method": {"name": "r²SCAN on a slab", "program": "dft", "known_error": "In our r²SCAN tests, work functions were 0.2 eV too low on average and up to 0.7 (37 faces of 16 crystals), and five elements' mean surface energies within 21% of measurement; compounds' are untested."}, "notes": ["The surface stress is rough: in our test on one face of a metal, it went from 0.8 to 1.9 N/m with the mesh and the thickness.", "The cut breaks 45.4 Ca–Ga (3.23 to 3.50 Å) and 5.7 Ga–Ga (2.47 Å) bonds per nm², for the two new faces together.", "The slab's two sides differ, so its energy and stress are their means, and any pair of numbers is in the order of the terminations.", "The slab is bare and stoichiometric. A learned potential (PET-OMat) chose its cut and starting positions, from which r²SCAN relaxed it, with its middle held. A reconstruction may have been missed, and no other thickness was tried.", "The values leave out spin–orbit coupling."], "caution": "Some of these results are doubtful; see the notes after them.", "structure": {"cell": {"a": 4.2, "c": 11.185}, "sites": [["Ca", "1a", 0, 0, 0], ["Ca", "1b", 0.5, 0.5, 0.505], ["Au", "1a", 0, 0, 0.6141], ["Ga", "1a", 0, 0, 0.3898], ["Ga", "1b", 0.5, 0.5, 0.1136], ["Ga", "1b", 0.5, 0.5, 0.8929], ["Ga", "2c", 0.5, 0, 0.2507], ["Ga", "2c", 0.5, 0, 0.7555]], "relaxed_in": "r²SCAN", "starting_structure": "a calculated one from the Materials Project", "slab": {"atoms": 20, "thickness_A": 11.2, "surface_cell": {"a": 5.94, "b": 5.94, "gamma": 90.0}}}, "values": {"mean_surface_energy_J_per_m2": 1.05, "work_function_eV": [4.61, 2.74], "mean_tensile_surface_stress_averaged_over_directions_N_per_m": 0.4, "outer_atoms_move_out_from_slab_middle_A": [{"Ga": {"least": -0.51, "greatest": 0.65}}, {"Ca": -0.39}]}, "ground_state": {"method": "r²SCAN", "program": "dft", "energy_above_hull_meV_per_atom": 0, "magnetic_order": "none"}, "notes_on_the_results": {"notes": ["Relaxing doubles the face's cell.", "The final run, on a finer mesh than the relaxation's, leaves forces of up to 0.09 eV/Å, so the moves are rough.", "Another cut of this face gives 1.05 J/m², as the mean of its two sides.", "The remaining notes are on the crystal's structure and ground state.", "Learned potentials relaxed some other structures of this formula and put them higher, and DFT didn't calculate them, so one may still be lower."]}, "run_times": {"this_property": ["The learned potential PET-OMat, first guess at the structure, which DFT may not use (10 atoms): 7 s on 4 vCPUs (Intel Xeon).", "The learned potential PET-OMat, screening and relaxations of candidate slabs, 3 runs (at most 112 atoms): from 33 s (1 face) to 7.1 min (12 faces) on 16 vCPUs (AMD EPYC), summing to 8.3 min.", "r²SCAN relaxation in a fixed cell, 4 runs (cell with vacuum): from 21 s (20 atoms, 49 k-points, 5 steps) to 2.4 min (30 atoms, 36 k-points, 5 steps) on 16 vCPUs (Intel Xeon), summing to 5.5 min.", "r²SCAN single point, 6 runs: from 35 s (10 atoms, 1,250 k-points) to 2.2 min (20 atoms, 100 k-points, cell with vacuum) on 16 vCPUs, summing to 7.5 min.", "r²SCAN single point, 2 runs: 2.1 min (10 atoms, 1,040 k-points) and 7.0 min (30 atoms, 65 k-points, cell with vacuum) on 4 vCPUs (Intel Xeon).", "Together these used 6.3 vCPU-hours.", "These runs were for 4 cuts of its faces together."]}}